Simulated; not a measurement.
{"step": "cyclo[CH(SiI2)CHCHCHCH]* → cyclo[CH(SiI)CHCHCHCH]* + I*", "face": "Mo₅Si₃(110)", "about": "Part of a network of reactions for the thermal atomic layer deposition of Mo5Si3 on itself. The slab was cut from the crystal at rev-vdW-DF2's lattice (a = 9.661, c = 4.905 Å), and is 6.8 Å thick, with its lowest 39% of atoms held and Si outermost. In rev-vdW-DF2 it had the lowest surface energy of 18 endings of 3 low-index faces that aren't polar, each in its smallest cell, at chemical potentials midway between those of the film's equilibria with its two neighbouring solids. In rev-vdW-DF2's tests of this slab with Cl, CO and an adatom, a finer k-mesh than the energies' moved an energy of adsorption by up to 0.01 eV (0.7%), a wider cell (where the site was the same) by 0.010 eV (0.5%), and more held layers by 0.11 eV (5.8%), where the percentages are of those energies' mean size.", "method": "Plane-wave PAW DFT in our DFT code. rev-vdW-DF2 made the structures and vibrations, from starts that learned potentials proposed, and r²SCAN+rVV10, optB88-vdW and RPBE are single points on those structures. optB88-vdW is close kin to rev-vdW-DF2, so their agreement shows little, and RPBE has no dispersion, so it binds large fragments too weakly. A star marks what is adsorbed. Each fragment is alone in its cell on a clean face, where a film that grows is crowded and rough. Energies are electronic, with no zero-point energy unless they say so. The slab is Mo30Si24, with its lowest 21 atoms held, in a cell of 1.01 nm² by 25 Å, with a dipole correction. Its k-mesh is 2×2 shifted for structures and 3×3 for energies, which are extrapolated from a Gaussian smearing of 0.2 eV. Each energy had a search for lower electronic states. rev-vdW-DF2's also tested for a magnet, and the other methods have spin only where it found one. Wavenumbers are with the slab held still, so by the reduced mass the stretch of a bond to one of its atoms is too low, by up to about half where that atom is much the lighter. Reactants and products are each at their lowest found, and apart, from runs that aren't among those timed here. Atoms count as bonded within 1.22 times the sum of their covalent radii plus 0.1 Å, and hollows of different stacking aren't told apart.", "search": "The learned potential PET-MAD began 18 scans and 40 guesses with the bonds half made, and refined the lowest, which it also tried at 24 other places. Another learned potential climbed from 32 copies of the lowest tops. DFT tried 2 of the lowest paths, and a lower one may exist. Moves between sites and conformers are taken to be faster than the step. One calculator jumped between all these structures, which is the likely cause of any warning on its trajectory's energy.", "known_errors": ["Against 15 barriers of small molecules on Ru, Rh, Ir and NiAl, derived from measurements (three are those of functionals that match molecular beams, one of them RPBE), the mean absolute error was 0.41 eV (46% of the mean size) in rev-vdW-DF2, 0.50 (55%) in r²SCAN+rVV10, 0.35 (39%) in optB88-vdW and 0.16 (18%) in RPBE. On average rev-vdW-DF2 put the 7 from the gas 0.56 eV (77%) too low, the 5 splittings on the surface 0.29 eV (31%) too low and the 3 recombinations 0.28 eV (22%) too high. In rev-vdW-DF2, 29 differences between them of over 0.2 eV (0.87 on average) were 58% off, and 86% had the right sign. So rev-vdW-DF2 missed our pass mark (0.2 eV and 25%, with differences under 50% off and 85% right in sign). RPBE met it. Trends between faces are barely tested. No measured case had a halogen, a precursor or a large ligand, or was on Mo or a silicide.", "A random 162 steps were searched again on PET-MAD alone, about three times as hard and from another seed. In rev-vdW-DF2 its top was over 0.1 eV lower (about 14% of a typical barrier) in 24, and that much higher in 11. Only 10 of the lower ones were converged saddles that lead to the products, and those were at most 0.5 eV lower.", "As a test of the program alone, VASP made r²SCAN+rVV10 single points on the same structures for 1099 steps of smaller fragments without spin. Its barriers differed from our DFT code's by a mean 0.004 eV (0.6% of their mean size), and by at most 0.03."], "outcome": "On the lowest proposed path DFT couldn't converge this step's saddle, so the barrier is only an estimate, which may be too high or too low. The top is no stationary point: DFT relaxed it with its reacting coordinates held where PET-MAD's path was highest, and with springs on any other bond within the adsorbate that was about to part. ", "reaction_energy_eV": {"rev-vdW-DF2": -0.81, "r²SCAN+rVV10": -0.98, "optB88-vdW": -0.58, "RPBE": -0.4, "range": "0.58 eV, 84% of their mean size (0.40 eV without RPBE)", "signs": "agree"}, "in_rev-vdW-DF2": {"apart": {"cyclo[CH(SiI2)CHCHCHCH]*": "Si to 1 Mo and 1 Si; I to 1 Mo; C to 1 Si (×2)", "I*": "I to 2 Mo", "cyclo[CH(SiI)CHCHCHCH]*": "I to 2 Mo; Si to 3 Mo and 3 Si; C to 1 Mo (×2); C to 1 Si (×2)"}, "at_the_top": {"bonds_to_the_slab_Å": {"Si2–Si(s)": [2.43, 2.88], "Si2–Mo(s)": [2.5], "I3–Si(s)": [2.59], "C10–Si(s)": [1.95], "C12–Si(s)": [1.93]}, "own_bonds_Å": {"I1–Si2": 2.51, "Si2–C4": 1.94, "C4–C6": 1.5, "C6–C8": 1.34, "C8–C10": 1.5, "C4–C12": 1.55, "C10–C12": 1.56}, "bader_charge_e": -1.52, "bader_charges_e": {"I1": -0.5, "Si2": 1.02, "I3": -0.38, "C4": -0.59, "C6": -0.04, "C8": -0.04, "C10": -0.57, "C12": -0.6}, "work_function_eV": {"clean": 4.92, "with_it": 4.67}, "d_band_centre_of_the_bonded_atoms_when_clean_eV": -0.32, "largest_move_of_a_slab_atom_Å": 0.13, "wavenumbers_cm-1": "22i 32 38 41 83 99 113 132 172 198 250 316 379 395 489 622 663 720 741 779 867 898 923 980 989 1001 1040 1078 1098 1142 1204 1210 1314 1576 2910 2922 2980 3085 3108", "structure_Å": "I1 0.00 0.00 2.85; Si2 2.03 -0.49 1.47; I3 0.51 -4.29 2.25; C4 3.52 -0.83 2.66; H5 3.36 -0.23 3.58; C6 3.73 -2.29 2.96; H7 2.98 -2.90 3.47; C8 4.93 -2.73 2.56; H9 5.29 -3.76 2.69; C10 5.77 -1.67 1.93; H11 6.70 -1.47 2.49; C12 4.80 -0.44 1.88; H13 5.26 0.49 2.24; Mo(s) 2.11 -1.01 -0.98; Si(s) 2.63 1.43 0.10; Si(s) 4.49 -0.26 -0.01; Si(s) -0.22 -5.40 0.02; Si(s) 6.26 -2.03 0.07"}}, "doubts": ["Some of these results are doubtful; see the notes after them."], "notes_on_the_results": {"doubts": ["cyclo[CH(SiI)CHCHCHCH]* is 0.15 eV higher in rev-vdW-DF2 in the lowest pose found with no bond past the usual limit."]}, "run_times": ["a search for a fragment's poses with the learned potential PET-MAD (67 atoms): 576 s on 16 vCPUs (AMD EPYC).", "a search for a step's saddles with the learned potential PET-MAD (67 atoms): 353 s on 16 vCPUs (Intel Xeon).", "rev-vdW-DF2 search for a saddle and its ends in our DFT code, with the learned potential PET-MAD choosing the steps, 2 runs (67 atoms): 87 to 1,257 s each on 16 vCPUs (AMD EPYC, Intel Xeon).", "rev-vdW-DF2 relaxation of a slab in our DFT code (54 atoms): 20 s on 16 vCPUs (AMD EPYC).", "rev-vdW-DF2 single point on a slab in our DFT code, with a search for lower electronic states, 3 runs (54 to 67 atoms): 17 to 208 s each on 16 vCPUs (AMD EPYC, Intel Xeon).", "r²SCAN+rVV10 single point on a slab in our DFT code, with a search for lower electronic states, 2 runs (54 to 67 atoms): 51 to 203 s each on 16 vCPUs (AMD EPYC, Intel Xeon).", "optB88-vdW single point on a slab in our DFT code, with a search for lower electronic states, 2 runs (54 to 67 atoms): 41 to 84 s each on 16 vCPUs (Intel Xeon).", "RPBE single point on a slab in our DFT code, with a search for lower electronic states, 2 runs (54 to 67 atoms): 41 to 55 s each on 16 vCPUs (Intel Xeon).", "searches for saddles and their ends with a learned potential, and not DFT (67 atoms): 13 s on one shared H100.", "rev-vdW-DF2 force constants of an adsorbate by finite differences in our DFT code, 3 runs (67 atoms): 272 to 398 s each on 16 vCPUs (AMD EPYC, Intel Xeon)."]}